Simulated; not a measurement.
{"formula": "Tl2ReI2Br4", "space_group": "C2/m", "property": "band gap", "method": {"name": "HSE06, without phonons or spin–orbit coupling", "program": "dft", "known_error": "In our one test on a magnet of a 4d or 5d metal HSE06's gap was about 2 eV wider than the measured one, and in 44 magnetic insulators of 3d metals it missed by 0.7 eV on average."}, "notes": ["Whether the gap is direct is judged in the zone of the magnetic cell, which is twice as large as the crystal's primitive cell and folds its bands.", "Spin–orbit coupling, which is left out, may change this gap.", "The remaining notes are on the crystal's structure and ground state.", "The crystal's structure is within 0.1 Å of space group I4/m.", "The magnetic orders were compared without spin–orbit coupling, which is strong on Re, and can change which is lowest.", "r²SCAN+rVV10 can choose the wrong magnetic order, or give one to a crystal that really has none."], "structure": {"cell": {"a": 10.194, "b": 11.176, "c": 7.198, "beta": 135.12}, "sites": [["Tl", "4h", 0, 0.2496, 0.5], ["Re", "2a", 0, 0, 0], ["I", "4g", 0, 0.2443, 0], ["Br", "4i", 0.1901, 0, 0.4834], ["Br", "4i", 0.2927, 0, 0.1037]], "relaxed_in": "r²SCAN+rVV10", "starting_structure": "a calculated one from the Alexandria database"}, "values": {"band_gap_eV": 2.2, "gap_type": "indirect", "least_direct_gap_eV": 2.41, "band_gap_with_spin_orbit_eV": null}, "ground_state": {"method": "r²SCAN+rVV10", "program": "dft", "energy_above_hull_meV_per_atom": 1, "band_gap_eV": 1.44, "band_gap_with_spin_orbit_eV": 1.27, "magnetic_order": "antiferromagnetic"}, "notes_on_the_results": {"notes": ["HSE06 with spin–orbit coupling isn't set up here for magnets. The change that the coupling makes in r²SCAN+rVV10 would leave a gap of 2.03 eV, but what it does to this partly filled shell there needn't hold in HSE06."]}, "run_times": {"this_property": ["HSE06 single point with band energies (18 atoms, 12 k-points, bands at 6 k-points, spin-polarised): 80 s on 16 vCPUs (Intel Xeon)."]}}